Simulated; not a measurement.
{"material": "amorphous SiO₂/largely crystalline HfO₂ with an oxide layer of 75% Pb and 25% V", "family": "dipole layers between amorphous silica and largely crystalline hafnia", "design": {"dopant": "Pb", "codopant": "V", "share": 25}, "added_cations_1e14_per_cm2": {"Pb": 5.44, "V": 1.81}, "method": "Learned potentials made this structure. NEP89 quenched the two films, and PET-MAD relaxed them, and then, with every mass set to 25 u, melted the middle of the stack at 5000 K, held it at 3200 K for 4.5 ps, cooled it to 1400 K in 9 ps and then to 100 K, and relaxed it. r²SCAN at 500 eV (PAW, Γ point, dipole correction) then relaxed it for up to 12 steps, towards 0.12 eV/Å. Atoms tagged 0 stayed where the potentials put them, and those tagged 2 moved as one body. The undoped stacks' and crystalline oxides' values were calculated beforehand in the DFT code, with the same PAW files. A threshold shift is the vacuum step of a blank, which is the same stack with a layer of HfO₂, less this stack's.", "check_against_measurements": "This method missed its check: for six elements, differences between mean shifts were 0.32 V off, where 0.25 was allowed and predicting no change gives 0.44. That supports a large change's direction, and not its size. The other quantities are unchecked. No measured shift was compared for Pb. No measured shift was compared for V.", "limits": "There is no silicon channel, gate metal or fixed charge, and the layer was put at the interface by hand. The potentials have no explicit long-range electrostatics. PET-MAD's energies favour large dipoles more than r²SCAN's do, so it probably exaggerates differences between layers. The slab's free faces can set its gap. The melt's height is fixed by an assumed volume for each oxide, which the added thickness mostly repeats.", "note": "This is one small glass. Its step scatters from glass to glass by 0.6 to 1.2 V, depending on the layer, so only the mean of many is a prediction. A state's shares are as the DFT code divides it among the atoms, and another division would give other shares.", "zero_of_the_shifts": "The blank only adds HfO₂ to HfO₂, which should shift nothing, yet its vacuum step lies 0.26 ± 0.05 V from that of the stack with no layer, for an unknown cause. So the zero of these shifts is unsure by about that much, and those from the blank were mostly more negative than the measured ones.", "threshold_shift_of_all_cells_V": {"mean": -0.784, "standard_error": 0.07, "cells": 127, "mean_from_the_stack_with_no_layer": -0.523}, "r2SCAN": {"vacuum_step_hafnia_less_silica_eV": -1.434, "slab_gap_eV": 2.48, "highest_filled_state_shares": {"O": 0.76, "Si": 0.01, "Hf": 0.0, "Pb": 0.22, "V": 0.0}, "lowest_empty_state_shares": {"O": 0.29, "Si": 0.01, "Hf": 0.02, "Pb": 0.01, "V": 0.67}, "threshold_shift_V": -0.472, "largest_force_left_eV_per_angstrom": 0.392, "dopants": {"Pb": {"effective_coordination_number": 3.04, "oxygen_bond_angstrom": 2.318, "share_of_its_oxygens_on_Si": 0.5, "share_of_its_oxygens_on_Hf": 0.5}, "V": {"effective_coordination_number": 3.82, "oxygen_bond_angstrom": 1.706, "share_of_its_oxygens_on_Si": 0.25, "share_of_its_oxygens_on_Hf": 0.5}}, "Si_O_Si_bridges": 42, "oxygens_on_one_Si": 12, "O_O_bonds": 0}, "structure_from_the_learned_potentials": {"cell_angstrom": [10.5, 10.5, 30.0], "elements": "O O O O O Si O Si O O O O Si O Si O Si O Si O O O O Si O Si Si Si O Si O O O Si O Si Si O Si Si O O Si O O Si O Si O O O O O O O Si Si O O O O Si O O O O O O Si O O Si O Hf O O O O Hf Hf O O Hf O O Hf O O Hf O Hf O O O O O Hf O Hf O O O O O O O Hf O O O Hf Hf Hf O O Hf O Hf Hf O O O Hf Hf Hf O O O O O O Hf Hf Hf O O Hf O O O O O O Hf Pb Pb O Pb Pb V Pb O O O O Pb V O O O O O O", "tags": "0001011101010110011000000001011011100000001011011100110001011111101111011222212112112211212122221211222212212112211212122211112221121112111112121111111111111111111", "positions_angstrom": [[1.98, 3.914, 8.162], [7.871, 2.614, 8.28], [5.545, 5.747, 6.784], [6.938, 10.012, 9.987], [4.013, 0.08, 6.204], [9.658, 3.435, 12.47], [2.445, 5.199, 12.154], [0.971, 5.757, 11.711], [9.98, 6.447, 5.402], [9.474, 0.244, 13.88], [4.756, 4.007, 8.552], [5.943, 2.051, 10.288], [0.583, 4.335, 8.892], [4.959, 0.006, 11.688], [4.25, 9.016, 11.598], [0.914, 9.46, 9.142], [7.845, 2.907, 6.665], [0.714, 7.264, 12.136], [2.149, 10.332, 9.756], [8.814, 4.104, 6.144], [8.344, 1.584, 5.83], [6.611, 7.559, 8.461], [1.002, 4.284, 5.748], [5.262, 9.753, 6.82], [1.362, 9.98, 6.628], [8.335, 0.04, 6.352], [10.143, 5.045, 6.243], [7.973, 10.338, 13.433], [5.351, 8.254, 6.197], [6.397, 4.148, 16.986], [8.814, 2.931, 11.172], [2.798, 0.661, 8.456], [5.584, 5.565, 16.892], [6.305, 0.637, 11.043], [0.468, 2.529, 12.561], [9.176, 7.733, 6.041], [5.084, 4.227, 6.982], [10.095, 8.07, 7.337], [2.203, 3.553, 6.574], [0.196, 9.522, 7.693], [6.27, 3.27, 6.414], [4.989, 9.603, 8.407], [1.8, 1.652, 12.316], [9.394, 0.018, 7.607], [8.061, 8.787, 12.986], [5.677, 3.65, 9.922], [2.123, 1.965, 6.269], [3.669, 4.139, 12.303], [3.978, 8.32, 12.97], [7.23, 4.285, 9.844], [6.756, 10.362, 6.691], [8.835, 9.25, 5.423], [4.27, 4.302, 13.798], [7.385, 0.799, 12.239], [10.26, 2.956, 9.064], [2.582, 0.539, 6.856], [6.294, 7.138, 6.914], [3.065, 9.244, 10.502], [7.734, 7.048, 6.233], [3.092, 2.618, 12.163], [0.832, 5.264, 10.163], [9.169, 3.58, 15.387], [7.833, 4.014, 16.206], [10.177, 4.965, 12.388], [1.652, 0.848, 10.923], [10.331, 5.324, 7.845], [4.817, 4.316, 11.134], [5.34, 8.1, 10.674], [8.577, 3.224, 9.6], [9.99, 2.286, 15.834], [3.7, 4.014, 6.166], [6.02, 8.803, 9.365], [6.893, 7.292, 18.952], [1.814, 7.3, 23.07], [5.312, 0.617, 24.598], [0.064, 0.93, 22.771], [5.311, 3.424, 24.536], [8.805, 7.487, 21.003], [8.815, 2.05, 23.065], [5.272, 6.019, 18.939], [0.015, 2.331, 18.848], [1.812, 0.617, 24.593], [3.559, 3.656, 20.444], [3.576, 2.329, 18.844], [5.316, 8.677, 24.544], [5.315, 7.301, 23.074], [5.233, 2.25, 20.878], [3.664, 7.517, 18.899], [3.565, 9.966, 24.169], [1.874, 7.825, 20.852], [0.066, 9.968, 24.167], [5.694, 10.482, 17.393], [3.564, 0.931, 22.778], [8.814, 5.865, 24.595], [5.309, 5.863, 24.598], [7.068, 8.709, 22.593], [1.805, 1.223, 18.808], [0.064, 6.183, 22.776], [9.0, 0.997, 19.135], [5.271, 7.463, 20.966], [1.812, 5.864, 24.591], [3.564, 6.184, 22.775], [1.81, 3.424, 24.53], [7.063, 6.185, 22.782], [0.428, 10.39, 19.539], [3.557, 3.454, 22.58], [0.061, 4.713, 24.16], [5.568, 9.94, 20.264], [0.064, 8.704, 22.589], [8.848, 4.68, 20.174], [0.085, 3.676, 20.417], [3.56, 4.714, 24.162], [5.313, 2.05, 23.069], [1.724, 0.666, 16.88], [3.482, 4.998, 18.899], [7.065, 9.967, 24.174], [5.394, 4.767, 20.575], [1.813, 2.049, 23.062], [7.061, 8.519, 20.494], [1.817, 8.675, 24.539], [8.812, 3.426, 24.534], [0.059, 3.455, 22.577], [1.92, 6.331, 19.219], [5.178, 1.044, 19.048], [10.389, 8.685, 20.449], [0.181, 7.432, 18.953], [7.062, 3.458, 22.582], [7.064, 0.935, 22.784], [8.816, 8.676, 24.547], [0.74, 9.142, 15.355], [7.03, 0.136, 14.768], [7.062, 4.715, 24.166], [7.108, 3.494, 20.416], [3.771, 8.799, 20.46], [7.103, 1.836, 19.142], [8.819, 0.618, 24.595], [0.468, 0.641, 15.119], [1.83, 2.32, 20.826], [6.579, 6.223, 13.53], [1.719, 4.956, 20.728], [8.56, 9.835, 20.146], [3.572, 8.708, 22.588], [0.67, 4.741, 18.415], [8.815, 7.303, 23.075], [7.386, 6.892, 11.764], [2.603, 8.911, 16.436], [8.768, 3.42, 13.818], [8.771, 6.123, 18.256], [4.009, 2.468, 15.186], [1.168, 4.869, 16.726], [9.99, 7.663, 13.998], [3.255, 10.345, 19.301], [6.8, 4.409, 18.575], [1.899, 0.849, 13.727], [2.256, 3.735, 16.255], [4.771, 6.65, 14.482], [7.148, 10.102, 16.466], [8.894, 2.238, 20.935], [1.874, 6.408, 16.889], [10.214, 4.868, 15.681], [8.551, 0.268, 17.307], [5.514, 2.841, 16.779], [7.366, 8.519, 16.406]]}, "structure_after_r2SCAN": {"cell_angstrom": [10.5, 10.5, 30.0], "elements": "O O O O O Si O Si O O O O Si O Si O Si O Si O O O O Si O Si Si Si O Si O O O Si O Si Si O Si Si O O Si O O Si O Si O O O O O O O Si Si O O O O Si O O O O O O Si O O Si O Hf O O O O Hf Hf O O Hf O O Hf O O Hf O Hf O O O O O Hf O Hf O O O O O O O Hf O O O Hf Hf Hf O O Hf O Hf Hf O O O Hf Hf Hf O O O O O O Hf Hf Hf O O Hf O O O O O O Hf Pb Pb O Pb Pb V Pb O O O O Pb V O O O O O O", "tags": "0001011101010110011000000001011011100000001011011100110001011111101111011222212112112211212122221211222212212112211212122211112221121112111112121111111111111111111", "positions_angstrom": [[1.98, 3.914, 8.162], [7.871, 2.614, 8.28], [5.545, 5.747, 6.784], [6.949, 10.004, 9.917], [4.013, 0.08, 6.204], [9.724, 3.27, 12.342], [2.424, 5.038, 12.277], [0.988, 5.624, 11.722], [9.98, 6.447, 5.402], [9.693, 0.141, 13.585], [4.756, 4.007, 8.552], [5.968, 2.062, 10.278], [0.583, 4.335, 8.892], [5.0, 0.026, 11.654], [4.256, 9.057, 11.589], [0.914, 9.46, 9.142], [7.845, 2.907, 6.665], [0.722, 7.105, 12.202], [2.156, 10.324, 9.727], [8.814, 4.104, 6.144], [8.344, 1.584, 5.83], [6.611, 7.559, 8.461], [1.002, 4.284, 5.748], [5.262, 9.753, 6.82], [1.362, 9.98, 6.628], [8.335, 0.04, 6.352], [10.143, 5.045, 6.243], [8.212, 10.189, 13.172], [5.351, 8.254, 6.197], [6.766, 3.709, 16.652], [8.838, 2.719, 11.106], [2.798, 0.661, 8.456], [6.004, 5.14, 16.499], [6.35, 0.627, 10.98], [0.653, 2.57, 12.47], [9.176, 7.733, 6.041], [5.084, 4.227, 6.982], [10.095, 8.07, 7.337], [2.203, 3.553, 6.574], [0.196, 9.522, 7.693], [6.27, 3.27, 6.414], [4.989, 9.603, 8.407], [1.92, 1.624, 12.215], [9.394, 0.018, 7.607], [8.264, 8.643, 12.718], [5.704, 3.659, 9.906], [2.123, 1.965, 6.269], [3.752, 4.084, 12.278], [3.927, 8.426, 12.99], [7.28, 4.272, 9.872], [6.756, 10.362, 6.691], [8.835, 9.25, 5.423], [4.543, 4.148, 13.694], [7.477, 0.71, 12.128], [10.26, 2.956, 9.064], [2.582, 0.539, 6.856], [6.294, 7.138, 6.914], [3.067, 9.253, 10.502], [7.734, 7.048, 6.233], [3.249, 2.542, 12.083], [0.959, 5.248, 10.14], [9.525, 3.236, 15.176], [8.285, 3.73, 16.076], [10.075, 4.848, 12.19], [1.657, 0.89, 10.817], [10.331, 5.324, 7.845], [4.828, 4.376, 11.071], [5.338, 8.118, 10.697], [8.593, 3.177, 9.589], [10.297, 1.947, 15.678], [3.7, 4.014, 6.166], [6.007, 8.792, 9.366], [7.327, 6.786, 18.518], [2.262, 6.704, 22.641], [5.76, 0.021, 24.168], [0.511, 0.335, 22.342], [5.758, 2.828, 24.106], [9.256, 6.918, 20.566], [9.263, 1.454, 22.636], [5.693, 5.53, 18.702], [0.476, 1.776, 18.454], [2.26, 0.022, 24.164], [3.98, 3.111, 20.027], [4.027, 1.791, 18.427], [5.763, 8.082, 24.114], [5.763, 6.706, 22.645], [5.681, 1.673, 20.479], [4.113, 6.989, 18.491], [4.013, 9.37, 23.74], [2.314, 7.253, 20.426], [0.513, 9.372, 23.738], [6.116, 9.916, 17.08], [4.011, 0.336, 22.348], [9.262, 5.269, 24.166], [5.757, 5.268, 24.168], [7.516, 8.114, 22.163], [2.253, 0.654, 18.38], [0.511, 5.588, 22.346], [9.448, 0.456, 18.72], [5.722, 6.87, 20.529], [2.26, 5.268, 24.162], [4.011, 5.589, 22.346], [2.258, 2.829, 24.101], [7.511, 5.589, 22.353], [0.859, 9.836, 19.115], [4.005, 2.858, 22.151], [0.509, 4.118, 23.73], [6.008, 9.366, 19.905], [0.511, 8.109, 22.16], [9.271, 4.086, 19.742], [0.539, 3.115, 19.996], [4.008, 4.118, 23.732], [5.76, 1.454, 22.639], [2.114, 0.216, 16.462], [3.962, 4.459, 18.499], [7.513, 9.372, 23.744], [5.797, 4.209, 20.294], [2.26, 1.453, 22.632], [7.522, 7.977, 20.07], [2.265, 8.08, 24.11], [9.26, 2.83, 24.105], [0.506, 2.86, 22.148], [2.38, 5.806, 18.732], [5.591, 0.482, 18.728], [10.845, 8.123, 20.01], [0.642, 6.899, 18.505], [7.51, 2.863, 22.153], [7.512, 0.339, 22.354], [9.263, 8.081, 24.118], [0.925, 8.782, 14.898], [7.288, -0.151, 14.547], [7.51, 4.119, 23.737], [7.537, 2.925, 20.012], [4.2, 8.244, 20.041], [7.539, 1.298, 18.719], [9.266, 0.022, 24.165], [0.683, 0.29, 14.906], [2.269, 1.761, 20.421], [7.284, 5.868, 13.276], [2.159, 4.4, 20.268], [9.006, 9.269, 19.687], [4.02, 8.112, 22.158], [1.108, 4.191, 17.971], [9.263, 6.708, 22.646], [7.731, 6.791, 11.442], [3.08, 8.533, 15.228], [8.899, 3.075, 13.698], [9.22, 5.606, 17.872], [4.438, 2.037, 14.744], [1.611, 4.335, 16.293], [9.887, 7.311, 14.02], [3.7, 9.837, 18.985], [7.061, 3.9, 18.258], [2.068, 0.692, 13.528], [2.635, 3.149, 15.803], [5.558, 6.254, 14.431], [7.529, 9.62, 16.119], [9.332, 1.649, 20.515], [2.4, 5.817, 16.471], [10.628, 4.482, 15.281], [9.02, -0.279, 16.859], [5.966, 2.396, 16.299], [7.727, 8.038, 15.878]]}, "run_times": ["melt and quench of 2 cells with the learned potential PET-MAD, 64 runs (163 atoms): 3,244 to 5,828 s each on 4 vCPUs (AMD EPYC, Intel Xeon).", "r²SCAN relaxation, 127 runs (163 atoms): 108 to 819 s each on 16 vCPUs (AMD EPYC, Intel Xeon).", "HSE06 single point, 4 runs (163 atoms): 756 to 891 s each on 16 vCPUs (AMD EPYC)."]}